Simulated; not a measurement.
{"formula": "Sr3Al2As4", "space_group": "C2/c", "property": "band gap", "method": {"name": "HSE06, without phonons or spin–orbit coupling, but for the values that name the coupling", "program": "dft", "known_error": "In our tests on 150 semiconductors to which it gave 1 to 4 eV, HSE06 missed the measured gap by 0.3 eV on average, and was up to about 1 eV too narrow in ionic ones."}, "values": {"band_gap_eV": 1.78, "gap_type": "direct", "valence_top_at": "Γ", "conduction_bottom_at": "Γ", "least_direct_gap_eV": 1.78, "band_gap_with_spin_orbit_eV": 1.75}, "structure": {"cell": {"a": 13.5, "b": 10.442, "c": 6.806, "beta": 90.48}, "sites": [["Sr", "4e", 0, 0.0982, 0.25], ["Sr", "8f", 0.1221, 0.3704, 0.5381], ["Al", "8f", 0.205, 0.1234, 0.9189], ["As", "8f", 0.116, 0.3245, 0.0245], ["As", "8f", 0.159, 0.0822, 0.5741]], "relaxed_in": "r²SCAN+rVV10", "starting_structure": "a calculated one from the Materials Project"}, "ground_state": {"method": "r²SCAN+rVV10", "program": "dft", "energy_above_hull_meV_per_atom": 0, "band_gap_eV": 1.48, "magnetic_order": "none"}, "notes_on_the_results": {"notes": ["The gap with spin–orbit coupling is HSE06's, less the 0.03 eV that the coupling takes from the gap in r²SCAN on this structure."]}, "run_times": {"this_property": ["HSE06 single point with band energies (18 atoms, 36 k-points, bands at 2 k-points): 33 s on 32 vCPUs (AMD EPYC).", "r²SCAN single point (18 atoms, 24 k-points): 7 s on 4 vCPUs (AMD EPYC).", "r²SCAN single point (18 atoms, 90 k-points): 14 s on 16 vCPUs (AMD EPYC).", "r²SCAN single point with band energies (18 atoms, 24 k-points, bands at 64 k-points): 16 s on 16 vCPUs (AMD EPYC).", "r²SCAN single point with band energies (18 atoms, 24 k-points, bands at 5 k-points): 12 s on 4 vCPUs (AMD EPYC).", "r²SCAN+SOC single point with band energies (18 atoms, 24 k-points, with a search for the band edges over many further k-points): 24 s on 16 vCPUs (AMD EPYC).", "Together these used 33 vCPU-minutes.", "Of these, the runs added for a study of the band edges with spin–orbit coupling (methods run: r²SCAN, r²SCAN+SOC) used 16 vCPU-minutes.", "A calculation may also rest on runs that weren't added for it."]}}